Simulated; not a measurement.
{"formula": "CoRuIr2", "space_group": "I4/mmm", "property": "electric field gradients and quadrupole couplings", "method": {"name": "r²SCAN", "program": "dft", "known_error": "These runs use the DFT code's usual PAW data, as the ground state did."}, "notes": ["The gradients are for atoms at rest. Vzz is the tensor's principal value of largest size. A coupling is the size of eQVzz/h, for the isotope's tabulated quadrupole moment Q (Stone, IAEA, INDC(NDS)-0833, 2021).", "Spin–orbit coupling is left out, which can move the gradients at and beside Ir. In our tests it moved some heavy elements' by next to nothing, and Bi's in Bi₂Se₃ by over half.", "The gradients are those of the magnetic state, whose order, uneven filling of the orbitals or slight distortion can give a site a gradient or an asymmetry that the structure's symmetry forbids. Where it makes a site's atoms differ, the largest is given. An NQR line leaves out the hyperfine field of that order, which would split it.", "The remaining notes are on the crystal's structure and ground state.", "r²SCAN puts the magnetic metals Cr, Fe and Co too low in energy beside many of their compounds, so one that has been made can seem unstable, most of all where that element is among its competing phases.", "r²SCAN can give a metal moments that are too large, or that the real one lacks, and can choose the wrong order."], "caution": "Some of these results are doubtful; see the notes after them.", "structure": {"cell": {"a": 3.755, "c": 7.547}, "sites": [["Co", "2a", 0, 0, 0], ["Ru", "2b", 0, 0, 0.5], ["Ir", "4d", 0, 0.5, 0.25]], "relaxed_in": "r²SCAN", "starting_structure": "a calculated one from the Alexandria database"}, "values": {"sites": {"Co": {"Vzz_1e21_V_per_m2": -1.01, "asymmetry": 0.0, "isotope": "59Co", "quadrupole_coupling_size_MHz": 10.3, "highest_NQR_line_MHz": 2.2}, "Ru": {"Vzz_1e21_V_per_m2": -0.93, "asymmetry": 0.0, "isotope": "101Ru", "quadrupole_coupling_size_MHz": 10.4, "highest_NQR_line_MHz": 3.11}, "Ir": {"Vzz_1e21_V_per_m2": 3.39, "asymmetry": 0.0, "Vzz_axis": "along c", "isotope": "191Ir", "quadrupole_coupling_size_MHz": 66.9, "highest_NQR_line_MHz": 33.5}}}, "ground_state": {"method": "r²SCAN", "program": "dft", "energy_above_hull_meV_per_atom": 83, "magnetic_order": "ferromagnetic"}, "notes_on_the_results": {"notes": ["By Löwdin's projections in the DFT code, Ir's d orbitals hold 7.90 electrons, and dxy + dx²−y² − (dxz + dyz)/2 − dz² is −0.04, with z along the axis of Vzz. These counts move charge from anions to cations, so they compare only between sites with like neighbours, and to about 0.03 electron. A positive imbalance makes Vzz more positive, but uneven p orbitals, which aren't counted, often outweigh it.", "The gradient at Ir is less sure than the known error says.", "At Co and Ru, a coarser mesh of k-points may change the gradient by up to a quarter, or by 0.04 × 10²¹ V/m² where it is small.", "The remaining notes are on the crystal's structure and ground state.", "A non-collinear magnetic order, of which none was calculated, is likely to be lower."]}, "run_times": {"this_property": ["r²SCAN single point with electric field gradients (4 atoms, 21,296 k-points, spin-polarised): 2.2 min on 16 vCPUs (Intel Xeon).", "r²SCAN single point with electric field gradients on a coarser k-mesh as a check (4 atoms, 7,776 k-points, spin-polarised): 2.2 min on 4 vCPUs (Intel Xeon).", "r²SCAN single point (4 atoms, 4,800 k-points, spin-polarised): 2.6 min on 4 vCPUs (Intel Xeon).", "Together these used 55 vCPU-minutes."]}}